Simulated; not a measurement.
{"formula": "SrHfTe3", "space_group": "C2/m", "property": "spin–orbit splittings at the band edges", "method": {"name": "r²SCAN with spin–orbit coupling", "program": "dft", "known_error": "In our tests on 11 semiconductors with no atom heavier than tellurium, r²SCAN's split-off energies were typically 5% under the measured ones (in Carrier and Wei, arXiv:cond-mat/0403409), while its gaps are usually too narrow, and its spin splittings have had only one test against measurement (Sakano et al., arXiv:1205.3005)."}, "notes": ["The bands, and so the gap, were made self-consistent with spin–orbit coupling, with no atom moved.", "The crystal has an inversion, which with time reversal keeps every level twofold, so no band's spins are split.", "Coordinates of k are in the reciprocal axes of the conventional cell.", "The remaining notes are on the crystal's structure and ground state.", "Without spin–orbit coupling, a narrow gap in r²SCAN+rVV10 of a compound of Sb, Te, Hg or Tl can be too wide as well as too narrow.", "With spin–orbit coupling a gap in r²SCAN+rVV10 is usually too narrow, so it needn't be nearer the real one than the gap without."], "caution": "Some of these results are doubtful; see the notes after them.", "values": {"r²SCAN_gap_without_the_coupling_eV": 1.01, "r²SCAN_gap_with_the_coupling_eV": 0.74, "valence_top_at": "Γ", "conduction_bottom_at": "zone-boundary point k = (0, 1, 0)", "valence_spin_splitting_meV": 0, "valence_spin_splitting_coefficient_α_eV_Å": 0, "conduction_spin_splitting_meV": 0, "conduction_spin_splitting_coefficient_α_eV_Å": 0}, "structure": {"cell": {"a": 7.534, "b": 12.743, "c": 8.12, "beta": 111.05}, "sites": [["Sr", "2a", 0, 0, 0], ["Sr", "2d", 0, 0.5, 0.5], ["Hf", "4g", 0, 0.3341, 0], ["Te", "4i", 0.2754, 0, 0.7741], ["Te", "8j", 0.2232, 0.3124, 0.7745]], "relaxed_in": "r²SCAN+rVV10", "starting_structure": "a calculated one from the Alexandria database"}, "ground_state": {"method": "r²SCAN+rVV10", "program": "dft", "energy_above_hull_meV_per_atom": 97, "magnetic_order": "none"}, "notes_on_the_results": {"notes": ["Without the coupling, the valence edge at Γ has three levels within 321 meV. With it, the second pair of levels there lies 176 meV lower than the first, and the third 1.07 eV lower. The closest fit to one threefold level has a split-off energy of 946 meV. That doesn't count as a value, since levels so far apart may be unrelated, and fit by chance.", "Without the coupling, the conduction edge isn't a threefold level that lies clear of the other bands, so it gets no split-off energy.", "The remaining notes are on the crystal's structure and ground state.", "Another structure of this formula, one built by analogy with a form of SrHfS₃, in space group Pnma, lies 22 meV per atom below the crystal."]}, "run_times": {"this_property": ["r²SCAN single point, 2 runs (10 atoms): 14 s (3×3×3 k-mesh) and 34 s (5×5×5 k-mesh) on 4 vCPUs (Intel Xeon).", "r²SCAN single point with band energies (10 atoms, 3×3×3 k-mesh, bands at 77 k-points): 10 s on 16 vCPUs (AMD EPYC).", "r²SCAN single point with band energies (10 atoms, 3×3×3 k-mesh, bands at 20 k-points): 20 s on 4 vCPUs (Intel Xeon).", "r²SCAN+SOC single point with band energies (10 atoms, 3×3×3 k-mesh, with a search for the band edges over many further k-points): 14 s on 16 vCPUs (Intel Xeon).", "Together these used 11 vCPU-minutes."]}}